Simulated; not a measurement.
{"subject": "Diffusion of one Ir adatom on Pd(100)", "series": ["Adatoms on Pd(100), in which the adatom changes", "Ir adatoms on metals' fcc (100) faces, in which the substrate's metal changes"], "substrate": "The cell has Pd₈₀ and one adatom, in 10.96 × 10.96 Å at 90°, and is 23.2 Å high. It was cut from the fcc crystal (a = 3.875 Å in PBEsol), with close-packed rows along x, and its lowest 32 atoms are held. The clean slab was relaxed in each semilocal method, also from one random shake, which found nothing lower by over 0.02 eV. No other reconstruction was tried, whatever the real face does.", "method": {"PBEsol": "Plane-wave PAW in the DFT code, with a cutoff of 420 eV (the middle of a smooth one), 3 × 3 k-points centred on Γ, Gaussian smearing of 0.15 eV extrapolated to zero, and a dipole correction. Spin is collinear, with a free moment. Each site and saddle is converged to 0.03 eV/Å on DFT's own forces, and each saddle's DFT curvature along its path is negative or nearly zero, unless a doubt says otherwise. Forces had an SCF tolerance of 1e-6 eV an atom, which is looser than the default. Each energy had the default, and the program's search for lower electronic states. In a magnetic slab that search keeps the order of the slab's moments.", "r²SCAN+rVV10": "Converged in the same way at its own lattice constant (+0.4%), with a cutoff of 570 eV. Its points began at PBEsol's, and it had no search of its own for other sites or paths.", "RPBE": "Converged in the same way at its own lattice constant (+2.7%), with a cutoff of 420 eV. Its points began at PBEsol's, and it had no search of its own for other sites or paths.", "search": "The learned potential PET-MAD-S v1.6.0, corrected to this case's 13 PBEsol points, proposed the structures. From 5 unlike places it found 1 site and traced 1 path between sites, and 2 exchanges with one surface atom, of which DFT followed the lowest if it came within about 0.6 eV of the hops. Every energy here is DFT's, but which sites a saddle joins, and the stability of each point in other directions, rest on that corrected potential.", "left_out": "The energies have no zero-point or thermal part, and no spin–orbit coupling. The cell is neutral, and the surface has no defects but those named."}, "known_errors": ["Against 87 measured barriers on flat faces, mostly of metals, r²SCAN+rVV10's median error is 26% (0.08 eV), more often too high than too low, which misses our mark of 20%. Between cases that share an adatom or a substrate and differ by over 0.1 eV, it has the right order in 169 of 186 pairs, with a mean error of 47% of the mean difference. The measurements have errors too, and those of different laboratories sometimes differ severalfold. On the 67 that all three have, the median errors are 25% in r²SCAN+rVV10, 26% in PBEsol and 19% in RPBE.", "Against 26 measured adsorption energies of metal atoms, nearly all on metals, r²SCAN+rVV10's median error is 26% (0.53 eV; always guessing the measured median gives 15%), and it binds too strongly in 21. That misses our mark of 10%.", "A harder search from other starts, begun on another potential, was made for 24 random cases of this sort. It changed none of 31 barriers by over 0.03 eV, and 2 more had a value in only one of the searches. Rearranged structures are only met by chance, and it met one over 0.1 eV below the usual search's lowest in 1 of those cases. In one its lowest site was 1.6 eV (20%) higher.", "In 15 random cases on flat metals, two more layers with a finer k-mesh and more vacuum changed barriers by a mean of 0.01 eV (2% of their mean size) and at most 0.03 eV, and adsorption energies by a mean of 0.04 eV (1% or less of their mean size) and at most 0.14 eV. In 1 case the larger cell gave no barrier. In one more the two cells' lowest sites were unlike structures, 2.8 eV apart.", "In 11 random cases on flat metals, a wider cell changed barriers by a mean of 0.01 eV (3% of their mean size) and at most 0.07 eV, and adsorption energies by a mean of 0.04 eV (1% of their mean size) and at most 0.11 eV. In one more the two cells' lowest sites were unlike structures, 1.1 eV apart."], "meanings": "An adsorption energy is from the clean slab and the free atom, and is negative where the atom binds. A barrier for hopping is the highest saddle on the lowest route that was found from the adatom's lowest site to a copy of it, less that site's energy. A structure counts as rearranged, and not as a site, if an atom of the slab has left its place, or if the adatom lies over 2 Å below where it would touch the slab from above (by covalent radii). In an exchange the adatom takes a surface atom's place, and that atom becomes the adatom. Its barrier also counts from the lowest site.", "doubts": ["Some of these results are doubtful; see the notes after them."], "energies_eV": {"barrier for hopping, in the easiest direction": {"PBEsol": 1.372, "r²SCAN+rVV10": 1.292, "RPBE": 1.179}, "barrier for exchange with a surface atom": {"PBEsol": 0.346, "r²SCAN+rVV10": 0.504, "RPBE": 0.348}, "adsorption energy": {"PBEsol": -6.009, "r²SCAN+rVV10": -5.39, "RPBE": -4.522}, "energy after an exchange, from the adatom's lowest site": {"PBEsol": -1.048}}, "agreement_between_methods": ["The barrier for hopping spans 0.193 eV among these 3 methods, or 15% of their mean size.", "The adsorption energy spans 1.487 eV among these 3 methods, or 28% of their mean size.", "Of the easiest hop and exchange, exchange is lower in PBEsol, r²SCAN+rVV10 and RPBE.", "They agree on the sign of each energy that more than one of them gives."], "rates_per_second": {"about": "At 25, 100, 250 and 400 °C, for crossing one copy of that saddle from the site that its barrier counts from, by transition-state theory with no tunnelling or recrossing. Every method takes PBEsol's prefactors, which treat the adatom alone, on a held slab, as a quantum harmonic oscillator. The prefactors haven't been checked against measurements, and an error of 0.1 eV in a barrier changes a rate 49-fold at 25 °C and 5.6-fold at 400 °C.", "hopping, in the easiest direction": {"prefactor": "2.6e12, 2.6e12, 2.6e12, 2.6e12 (from vibrations of 3.3, 3.3 and 3.7 THz at the site, and 3.7 and 4.2 THz across the saddle)", "PBEsol": "1.7e-11, 7.7e-7, 1.6e-1, 1.4e2", "r²SCAN+rVV10": "3.8e-10, 9.2e-6, 9.3e-1, 5.5e2", "RPBE": "3.1e-8, 3.1e-4, 1.1e1, 3.9e3", "fastest_over_slowest": "1.8e3, 4.0e2, 72, 28"}, "exchange with a surface atom": {"prefactor": "2.6e12, 2.6e12, 2.6e12, 2.6e12 (assumed to be that for hopping in the easiest direction, so these rates may be tenfold off or more)", "PBEsol": "3.7e6, 5.5e7, 1.2e9, 6.7e9", "r²SCAN+rVV10": "7.9e3, 4.1e5, 3.6e7, 4.4e8", "RPBE": "3.4e6, 5.2e7, 1.2e9, 6.4e9", "fastest_over_slowest": "4.7e2, 1.4e2, 33, 15"}}, "routes_in_PBEsol": {"barrier for hopping, in the easiest direction": "Routes of this height span the whole plane. On the corrected potential one of them has 1 move, of 2.7 Å, and advances by (0.0, 2.7) Å.", "barrier for exchange with a surface atom": "On the corrected potential the Pd atom that is pushed out ends 3.7 Å from where the adatom was."}, "sites_and_saddles_in_PBEsol": {"lowest site": {"place": "a fourfold hollow", "nearest_neighbours_A": "4 Pd at 2.49", "height_over_the_clean_slab's_outermost_atom_A": 1.48, "most_displaced_atom_of_the_slab": "Pd, by 0.11 Å", "adatom's_Bader_charge_e": -0.01, "adatom's_Hirshfeld_moment_muB": 1.25, "cell's_moment_muB": 4.32, "change_in_the_work_function_eV": -0.11, "atoms_around_the_adatom_A": "Ir 0.00 0.00 0.00; Pd -1.44 1.44 -1.43; Pd 1.44 -1.44 -1.43; Pd 1.44 1.44 -1.43; Pd -1.44 -1.44 -1.43; Pd 0.00 0.00 -3.34"}, "saddle of the hop": {"energy_over_the_lowest_site_eV": 1.372, "place": "a bridge", "nearest_neighbours_A": "2 Pd at 2.36", "height_over_the_clean_slab's_outermost_atom_A": 1.67, "most_displaced_atom_of_the_slab": "Pd, by 0.24 Å", "adatom's_Bader_charge_e": -0.03, "adatom's_Hirshfeld_moment_muB": 1.45, "cell's_moment_muB": 4.57, "change_in_the_work_function_eV": -0.16, "adatom's_rough_share_of_the_motion_along_the_path": 0.91, "atoms_around_the_adatom_A": "Ir 0.00 0.00 0.00; Pd 1.60 0.00 -1.73; Pd -1.60 0.00 -1.73; Pd 1.37 2.71 -1.60; Pd -1.37 -2.71 -1.60; Pd -1.37 2.71 -1.60; Pd 1.37 -2.71 -1.60; Pd 0.00 1.36 -3.53; Pd 0.00 -1.36 -3.53"}, "saddle of the exchange": {"energy_over_the_lowest_site_eV": 0.346, "nearest_neighbours_A": "1 Pd at 2.36, 2 Pd at 2.40, 1 Pd at 2.56, 1 Pd at 2.63", "height_over_the_clean_slab's_outermost_atom_A": 0.81, "most_displaced_atom_of_the_slab": "Pd, by 1.07 Å, with its neighbours 1 Ir at 2.36, 2 Pd at 2.48, 1 Pd at 2.66 Å", "adatom's_Bader_charge_e": 0.0, "adatom's_Hirshfeld_moment_muB": 0.84, "cell's_moment_muB": 3.02, "change_in_the_work_function_eV": 0.07, "adatom's_rough_share_of_the_motion_along_the_path": 0.37, "atoms_around_the_adatom_A": "Ir 0.00 0.00 0.00; Pd -1.66 -1.66 -0.23; Pd -1.18 1.95 -0.76; Pd 1.95 -1.18 -0.76; Pd 1.74 1.74 -0.71; Pd 0.32 0.32 -2.59; Pd -2.38 0.34 -2.61; Pd 0.34 -2.38 -2.61; Pd 0.34 3.07 -2.72; Pd 3.07 0.34 -2.72; Pd -3.96 -0.92 -0.80; Pd -0.92 -3.96 -0.80"}, "end of the exchange": {"energy_over_the_lowest_site_eV": -1.048, "nearest_neighbours_A": "1 Pd at 2.51, 2 Pd at 2.61, 2 Pd at 2.63, 2 Pd at 2.64, 2 Pd at 2.77", "height_over_the_clean_slab's_outermost_atom_A": -0.16, "most_displaced_atom_of_the_slab": "Pd, by 2.40 Å, with its neighbours 1 Ir at 2.51, 2 Pd at 2.60, 1 Pd at 2.67 Å", "place": "in the place of the atom that it pushed out", "adatom's_Bader_charge_e": 0.01, "adatom's_Hirshfeld_moment_muB": 0.0, "change_in_the_work_function_eV": -0.2, "atoms_around_the_adatom_A": "Ir 0.00 0.00 0.00; Pd -1.23 -1.23 1.81; Pd -1.38 -1.38 -1.74; Pd 1.37 1.37 -1.76; Pd 1.38 -1.37 -1.77; Pd -1.37 1.38 -1.77; Pd 2.64 0.00 0.19; Pd 0.00 2.64 0.19; Pd 0.08 -2.76 0.16; Pd -2.76 0.08 0.16; Pd 0.00 0.00 -3.69; Pd -2.74 -2.74 0.21; Pd 2.75 2.75 0.18; Pd 2.77 -2.74 0.17; Pd -2.74 2.77 0.17"}}, "clean_surface": {"work_function_eV": {"PBEsol": 5.24, "r²SCAN+rVV10": 5.14, "RPBE": 4.89}, "top_layer's_d_band_centre_from_the_Fermi_level_eV": {"PBEsol": {"Pd": -1.73}}, "largest_Hirshfeld_moment_of_an_atom_muB": {"PBEsol": 0.0, "r²SCAN+rVV10": 0.47, "RPBE": 0.32}}, "free_atom": {"moment_muB": {"PBEsol": 3.0, "r²SCAN+rVV10": 3.0, "RPBE": 3.0}}, "notes_on_the_results": {"doubts": ["The clean slab is magnetic in r²SCAN+rVV10 (up to 0.47 μB on an atom) and RPBE (up to 0.32 μB on an atom), but not in PBEsol. That magnetism may be an error of the functional, which its values then carry."]}, "run_times": ["r²SCAN+rVV10 relaxation of a bulk metal in the DFT code (1 atoms): 9 s on 8 vCPUs (AMD EPYC).", "r²SCAN+rVV10 relaxation of a clean slab (80 atoms): 1,175 s on 16 vCPUs (AMD EPYC).", "PBEsol relaxation of a bulk metal in the DFT code (1 atoms): 7 s on 8 vCPUs (AMD EPYC).", "PBEsol relaxation of a clean slab, 2 runs (80 atoms): 53 to 284 s each on 16 vCPUs (AMD EPYC).", "search for sites and paths on the learned potential PET-MAD-S v1.6.0 (81 atoms): 245 s on 8 vCPUs (AMD EPYC).", "PBEsol single points that steer the search in the DFT code, 3 runs (81 atoms): 16 to 21 s each on one H100.", "search for sites and paths on the learned potential PET-MAD-S v1.6.0, corrected to the DFT points so far, 2 runs (81 atoms): 167 to 181 s each on 8 vCPUs (Intel Xeon).", "PBEsol points that settle a minimum, and its search for lower states, in the DFT code, 2 runs (81 atoms): 32 to 35 s each on one H100.", "PBEsol points that settle a saddle, and its search for lower states, in the DFT code, 2 runs (81 atoms): 47 to 49 s each on one H100.", "PBEsol single point of a clean slab, with the search for lower states, in the DFT code (80 atoms): 264 s on 16 vCPUs (AMD EPYC).", "PBEsol states of a free atom in the DFT code (1 atoms): 30 s on 8 vCPUs (AMD EPYC).", "PBEsol single points for the adatom's vibrations in the DFT code, 2 runs (81 atoms): 31 to 40 s each on one H100.", "r²SCAN+rVV10 single point of a clean slab, with the search for lower states, in the DFT code (80 atoms): 31 s on one H100.", "r²SCAN+rVV10 states of a free atom in the DFT code (1 atoms): 242 s on 8 vCPUs (AMD EPYC).", "r²SCAN+rVV10 points that settle a minimum, and its search for lower states, in the DFT code (81 atoms): 54 s on one H100.", "r²SCAN+rVV10 points that settle a saddle, and its search for lower states, in the DFT code, 2 runs (81 atoms): 85 to 87 s each on one H100.", "RPBE relaxation of a bulk metal in the DFT code (1 atoms): 12 s on 8 vCPUs (AMD EPYC).", "RPBE relaxation of a clean slab, 2 runs (80 atoms): 61 to 484 s each on 16 vCPUs (AMD EPYC).", "RPBE single point of a clean slab, with the search for lower states, in the DFT code (80 atoms): 442 s on 16 vCPUs (AMD EPYC).", "RPBE states of a free atom in the DFT code (1 atoms): 49 s on 8 vCPUs (AMD EPYC).", "RPBE points that settle a minimum, and its search for lower states, in the DFT code (81 atoms): 43 s on one H100.", "RPBE points that settle a saddle, and its search for lower states, in the DFT code, 2 runs (81 atoms): 50 to 53 s each on one H100."]}